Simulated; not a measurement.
{"conductor": "Rh (fcc)", "boundary": "Σ11 (113)[1-10] symmetric tilt boundary", "disorientation_deg": 50.5, "guest": "Zn", "series": ["The resistance that guests add to the Σ11 (113)[1-10] symmetric tilt boundary of Rh (fcc)", "The resistance that Zn adds to conductors' grain boundaries"], "method": "Landauer transmission at zero bias between two semi-infinite perfect crystals, from plane-wave PAW DFT in our DFT code, in r²SCAN, PBEsol and LAK (the meta-GGA of Lebeda, Aschebrock and Kümmel), all on one structure. The junction's potential comes from a slab of 45 atoms, with about 15 Å or more of each crystal, k-points that span 38 Å or more, a Gaussian smearing of 0.1 eV and no search for lower electronic states. Each crystal's potential comes from a bulk run of its own. The plane waves fade out smoothly around 450 eV in r²SCAN, 360 eV in PBEsol and 570 eV in LAK. The conductance per area, G, is averaged over the electrons' energies at 300 K, with the atoms at rest, and is summed over 1,187 inequivalent k-points in r²SCAN, which the program refined. With G₁ and G₂ the perfect crystals' ballistic conductances, the specific resistance is 1/G − (1/G₁ + 1/G₂)/2, a formula that takes the arriving electrons' directions to be randomised. 1 fΩ m² is 10⁻¹⁵ Ω m². Those sizes and methods are of the cell with 8.35 guests per nm². The clean boundary has the same cutoffs, in its own repeat.", "structure_found_by": "The clean boundary is flat, ordered and at 0 K. 3,020 trials on interatomic potentials, ranked by the learned potential PET-MAD, proposed its forms. r²SCAN relaxed the best in a periodic bicrystal, whose boundaries are about 14 Å apart, and this is the lowest that ended soundly, or the simplest that ties with it. It was then set between two perfect crystals at r²SCAN's lattice, which were held at the offset of that bicrystal's grains, and r²SCAN relaxed the 22 Å between them again, in a slab with about 7 Å or more of each. At 1.19 guests per nm², a learned potential proposed the guest's sites, r²SCAN relaxed 4 of them, and the lowest sound one was taken. Each denser cell starts from that site in a smaller repeat, with no new search, so it needn't be the lowest form at its coverage, and whether it would form wasn't calculated. Every cell was relaxed as a bicrystal with guests at one of its two boundaries, whose grains could part and slide, and then between perfect crystals as the clean one was. The guests are an ordered array, and not a random one. The dilute guest had no moment over 0.1 μB, so no cell has spin.", "tests": "On 15 ordered grain boundaries in 11 conductors, 25 Å of each crystal in the slab changed the resistance by at most 0.5%. Relaxing a region about 10 Å thicker around each of those boundaries changed its resistance by at most 2%. As a second code, SIESTA with TBtrans repeated 200 of our smaller ordered boundaries in PBEsol, on the same structures and by the same formula. Of those, 95 had a guest, and 183 were drawn at random. It gave no result on 2 more. Our DFT code's whole resistance differed from SIESTA's by a median 1.3%, and by at most 20%. In seven null tests, in which the guest was the host's own atom in a shaken supercell, the resistance came within 1.5% of the clean boundary's, and our margin for a real change is twice that. Without the refined run, what the guests add in the main method moved by a median 0.2% of the clean boundary's resistance, and by at most 3%, in 51 cells of 19 cases. A null test at copper's coherent twin was then 3.6% off, so without that run the margin is 7% at a boundary that reflects under a tenth.", "lab_check": "We found no usable measurement of what a known amount of an impurity adds to a boundary's resistance. On elemental metals' clean boundaries this method missed its lab check, as in earlier studies, since real polycrystals resisted up to several times as much.", "the_dilute_site": {"about": "In r²SCAN, PBEsol and RPBE, on r²SCAN's structures, scaled to each method's lattice, at a fixed length and at 0 K. A negative energy favours the boundary over the guest's lowest site in the bulk. In 20 tests, twice the area moved such an energy by about 0.04 eV on average (3 to 6% of the mean size), and by 0.2 eV at most. The lab check above isn't of these energies.", "sort": "in place of Rh", "distance_from_the_boundary's_plane_A": 1.26, "segregation_energy_eV": {"r²SCAN": -0.13, "PBEsol": -0.16, "RPBE": -0.13}}, "by_coverage": [{"guests_per_nm2": 1.19, "guests'_spacing_along_their_rows_and_between_those_A": [8.9, 9.4], "doubts": ["Some of these results are doubtful; see the notes after them."], "results": {"r²SCAN": {"specific_resistance_fOhm_m2": 0.241, "conductance_per_fOhm_m2": 1.505, "perfect_crystal's_ballistic_conductance_per_fOhm_m2": 2.36, "percent_of_channels_reflected": 36.3, "program's_estimate_of_the_k_sum's_error_in_the_conductance_percent": 0.9}, "PBEsol": {"specific_resistance_fOhm_m2": 0.249, "conductance_per_fOhm_m2": 1.482, "perfect_crystal's_ballistic_conductance_per_fOhm_m2": 2.35, "percent_of_channels_reflected": 36.9, "program's_estimate_of_the_k_sum's_error_in_the_conductance_percent": 0.9}, "LAK": {"specific_resistance_fOhm_m2": 0.233, "conductance_per_fOhm_m2": 1.532, "perfect_crystal's_ballistic_conductance_per_fOhm_m2": 2.38, "percent_of_channels_reflected": 35.6, "program's_estimate_of_the_k_sum's_error_in_the_conductance_percent": 0.9}}, "clean_boundary's_specific_resistance_fOhm_m2": {"r²SCAN": 0.194, "PBEsol": 0.201, "LAK": 0.186}, "added_resistance_fOhm_m2": {"r²SCAN": 0.047, "PBEsol": 0.048, "LAK": 0.046}, "added_as_percent_of_the_clean": {"r²SCAN": 24, "PBEsol": 24, "LAK": 25}, "agreement": "All 3 methods with a value have it raise the resistance, by 24% to 25%.", "in_r²SCAN": {"guest's_neighbours_within_1.25_times_its_shortest_bonds_A": {"Rh": [2.52, 2.65, 2.65, 2.65, 2.65, 2.66, 2.69, 2.69, 2.74, 2.74, 2.75]}, "widening_over_the_clean_boundary_A": 0.0, "grains'_slide_from_the_start_A": 0.0, "largest_change_in_a_distance_under_3.5_A_from_the_start_A": 0.0, "guest's_Bader_charge_e": 0.5}, "notes_on_the_results": {"doubts": ["In r²SCAN and PBEsol and LAK this cell or the clean one lacks the second, refined self-consistent run, so their difference is less sure."]}}, {"guests_per_nm2": 2.78, "guests'_spacing_along_their_rows_and_between_those_A": [6.0, 6.0], "doubts": ["Some of these results are doubtful; see the notes after them."], "results": {"r²SCAN": {"specific_resistance_fOhm_m2": 0.316, "conductance_per_fOhm_m2": 1.353, "perfect_crystal's_ballistic_conductance_per_fOhm_m2": 2.36, "percent_of_channels_reflected": 42.7, "program's_estimate_of_the_k_sum's_error_in_the_conductance_percent": 0.9}, "PBEsol": {"specific_resistance_fOhm_m2": 0.326, "conductance_per_fOhm_m2": 1.329, "perfect_crystal's_ballistic_conductance_per_fOhm_m2": 2.35, "percent_of_channels_reflected": 43.3, "program's_estimate_of_the_k_sum's_error_in_the_conductance_percent": 0.8}, "LAK": {"specific_resistance_fOhm_m2": 0.303, "conductance_per_fOhm_m2": 1.385, "perfect_crystal's_ballistic_conductance_per_fOhm_m2": 2.39, "percent_of_channels_reflected": 42.0, "program's_estimate_of_the_k_sum's_error_in_the_conductance_percent": 0.8}}, "clean_boundary's_specific_resistance_fOhm_m2": {"r²SCAN": 0.194, "PBEsol": 0.201, "LAK": 0.186}, "added_resistance_fOhm_m2": {"r²SCAN": 0.122, "PBEsol": 0.125, "LAK": 0.117}, "added_as_percent_of_the_clean": {"r²SCAN": 63, "PBEsol": 62, "LAK": 63}, "agreement": "All 3 methods with a value have it raise the resistance, by 62% to 63%.", "in_r²SCAN": {"guest's_neighbours_within_1.25_times_its_shortest_bonds_A": {"Rh": [2.52, 2.65, 2.65, 2.66, 2.66, 2.67, 2.69, 2.69, 2.74, 2.74, 2.74]}, "widening_over_the_clean_boundary_A": -0.01, "grains'_slide_from_the_start_A": 0.01, "largest_change_in_a_distance_under_3.5_A_from_the_start_A": 0.06, "guest's_Bader_charge_e": 0.49}, "notes_on_the_results": {"doubts": ["In r²SCAN and PBEsol and LAK this cell or the clean one lacks the second, refined self-consistent run, so their difference is less sure."]}}, {"guests_per_nm2": 8.35, "guests'_spacing_along_their_rows_and_between_those_A": [2.7, 4.5], "doubts": ["Some of these results are doubtful; see the notes after them."], "results": {"r²SCAN": {"specific_resistance_fOhm_m2": 0.546, "conductance_per_fOhm_m2": 1.03, "perfect_crystal's_ballistic_conductance_per_fOhm_m2": 2.35, "percent_of_channels_reflected": 56.2, "program's_estimate_of_the_k_sum's_error_in_the_conductance_percent": 0.8}, "PBEsol": {"specific_resistance_fOhm_m2": 0.546, "conductance_per_fOhm_m2": 1.028, "perfect_crystal's_ballistic_conductance_per_fOhm_m2": 2.34, "percent_of_channels_reflected": 56.1, "program's_estimate_of_the_k_sum's_error_in_the_conductance_percent": 0.8}, "LAK": {"specific_resistance_fOhm_m2": 0.54, "conductance_per_fOhm_m2": 1.042, "perfect_crystal's_ballistic_conductance_per_fOhm_m2": 2.38, "percent_of_channels_reflected": 56.3, "program's_estimate_of_the_k_sum's_error_in_the_conductance_percent": 0.8}}, "clean_boundary's_specific_resistance_fOhm_m2": {"r²SCAN": 0.194, "PBEsol": 0.201, "LAK": 0.186}, "added_resistance_fOhm_m2": {"r²SCAN": 0.352, "PBEsol": 0.344, "LAK": 0.354}, "added_as_percent_of_the_clean": {"r²SCAN": 182, "PBEsol": 171, "LAK": 191}, "agreement": "All 3 methods with a value have it raise the resistance, by 171% to 191%.", "in_r²SCAN": {"guest's_neighbours_within_1.25_times_its_shortest_bonds_A": {"Rh": [2.51, 2.63, 2.63, 2.64, 2.65, 2.65, 2.73, 2.75, 2.75], "Zn": [2.69, 2.69]}, "widening_over_the_clean_boundary_A": -0.04, "grains'_slide_from_the_start_A": 0.0, "largest_change_in_a_distance_under_3.5_A_from_the_start_A": 0.06, "guest's_Bader_charge_e": 0.44}, "notes_on_the_results": {"doubts": ["In r²SCAN and PBEsol and LAK this cell or the clean one lacks the second, refined self-consistent run, so their difference is less sure."]}}], "the_boundary": {"about": "In r²SCAN, for the clean boundary in the periodic bicrystal. A bond joins atoms within 3.24 Å. An atom is disturbed if its neighbours lie, as a root mean square, over a tenth of the shortest bond from their places in either grain.", "lattice_constants_A": [3.801, 3.801, 3.801], "energy_J_m2": 0.515, "excess_volume_A3_per_A2": 0.12, "repeat's_area_A2": 12.0, "the_boundary's_plane_is": "a mirror", "disturbed_atoms_per_nm2": 25.0, "net_bonds_missing_per_nm2": 8.3, "shortest_distances_A": {"bicrystal": {"Rh–Rh": 2.53}, "bulk": {"Rh–Rh": 2.69}}}, "structure_at_8.35_guests_per_nm2": {"guest's_place_among_the_atoms_between_counted_from_0": 8, "repeat_in_the_plane_A": [[2.6874, 0.0, 0.0], [1.3437, 4.4566, 0.0]], "lower_crystal": {"fills_the_heights_below_A": 2.923, "vectors_A": [[-2.6874, 0.0, 0.0], [1.3437, -4.4566, 0.0], [1.3437, -2.0257, 1.1459]], "atoms_A": [["Rh", 1.341, 0.004, 6.934]]}, "atoms_between_A": [["Rh", 1.341, 1.624, 3.504], ["Rh", 1.341, 4.057, 4.641], ["Rh", 2.685, 2.032, 5.797], ["Rh", 1.341, 0.005, 6.938], ["Rh", 1.341, 2.43, 8.064], ["Rh", 2.685, 0.416, 9.255], ["Rh", 2.685, 2.856, 10.35], ["Rh", 1.341, 0.826, 11.535], ["Zn", 1.341, 3.255, 12.578], ["Rh", 2.685, 1.217, 13.852], ["Rh", 1.341, 3.268, 15.085], ["Rh", 1.341, 0.82, 16.143], ["Rh", 2.685, 2.836, 17.349], ["Rh", 2.685, 0.415, 18.471], ["Rh", 1.342, 2.441, 19.616], ["Rh", 1.342, 0.011, 20.765], ["Rh", 2.685, 2.034, 21.912], ["Rh", 1.342, 4.059, 23.055], ["Rh", 1.342, 1.627, 24.2]], "upper_crystal": {"fills_the_heights_above_A": 24.779, "vectors_A": [[2.6874, 0.0, 0.0], [-1.3437, 4.4566, 0.0], [-1.3437, 2.0257, 1.1459]], "atoms_A": [["Rh", 1.342, 0.007, 20.769]]}}, "run_times": ["r²SCAN relaxation between two leads, in our DFT code, 2 runs (31 atoms): 23 to 38 s each on 16 vCPUs (AMD EPYC).", "r²SCAN relaxation of a bicrystal and its third vector, in our DFT code (168 atoms): 208 s on 32 vCPUs (AMD EPYC).", "r²SCAN relaxation of a bicrystal and its third vector, in our DFT code (168 atoms): 12 s on one H200.", "r²SCAN relaxation between two leads, in our DFT code, 2 runs (93 to 217 atoms): 155 to 265 s each on 32 vCPUs (AMD EPYC, Intel Xeon).", "r²SCAN transmission in our DFT code, 2 runs (135 to 315 atoms): 1,129 to 6,697 s each on 32 vCPUs (AMD EPYC, Intel Xeon).", "PBEsol transmission in our DFT code, 2 runs (135 to 315 atoms): 1,437 to 4,295 s each on 32 vCPUs (AMD EPYC, Intel Xeon).", "LAK transmission in our DFT code, 2 runs (135 to 315 atoms): 1,535 to 8,925 s each on 32 vCPUs (AMD EPYC, Intel Xeon).", "r²SCAN transmission in our DFT code, 2 runs (45 atoms): 220 to 1,145 s each on 16 vCPUs (AMD EPYC, Intel Xeon).", "PBEsol transmission in our DFT code, 2 runs (45 atoms): 191 to 1,467 s each on 16 vCPUs (AMD EPYC, Intel Xeon).", "LAK transmission in our DFT code, 2 runs (45 atoms): 866 to 1,841 s each on 16 vCPUs (Intel Xeon).", "r²SCAN relaxation of a bicrystal and its third vector, in our DFT code, 4 runs (24 to 72 atoms): 20 to 83 s each on 16 vCPUs (AMD EPYC, Intel Xeon)."]}